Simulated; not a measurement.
{"what": "Modifying a surface, as before an etch: added S, on bare Cu(110)", "coverage": "4 S atoms in the cell, which is 5.6 per nm², or 1/2 for each (1×1) cell of the unreconstructed face", "series": "The coverage changes, through 1, 2, 4, 6, 8 and 12 in the cell.", "method": "Plane-wave PAW DFT in our DFT code, with a smooth cutoff centred on 570 eV, a Γ-centred 3×5 mesh, a dipole correction, and Gaussian smearing of 0.2 eV, extrapolated to zero. Slabs and gases were relaxed in r²SCAN+rVV10. RPBE and rev-vdW-DF2 are single points on the r²SCAN+rVV10 structures and lattice, and of those only rev-vdW-DF2 has dispersion. The cell keeps the untreated lattice, so a modified layer can be strained. Energies have no zero-point, thermal or spin–orbit terms, and none is a barrier. Each slab's energy had a search for lower electronic states, spin-polarised ones included. Each gas is the lowest of a few shapes, in each functional's own lowest spin, which needn't be the measured ground state.", "starting_surface": "Cu₆₄, over 71.7 Å². The slab was cut from the bulk crystal, with 8 atomic layers. The lowest 3 are held at the bulk's places.", "search": "Basin hopping with short anneals, on the learned potentials PET-MAD-XS and PET-MAD-S (1.6), which have no spin, tried 7,201 structures, with the added atoms on the surface, in its bonds and beneath it. The lowest structures with other added elements were also tried here, first on a learned potential. The surface's own atoms could move, but none was added or lost. A structure didn't count if a molecule had come off, if two like added atoms had bonded, if one lay among the held atoms, or if it stood over 6 Å above the starting top. DFT calculated 15 of them and relaxed 2, with PET-MAD-S choosing the optimiser's steps. DFT ranked them without spin, apart from the few that had a search for lower states, and then tried 9 of the others again with spin. The lowest in this cell needn't be the real surface's form, nor one that it can reach.", "known_errors": "This kind's check against measurements passed for structures, and missed for energies and levels. In r²SCAN+rVV10, 25 bond lengths of adatoms on metals, Si and Ge were off by a mean 1.3% (0.03 Å), and the commonest site was right in all 30 layers, though for I on Ni(100) the lowest structure was a rebuilt one, and not the measured overlayer. It overbound H, O, Cl and I on metals by a mean 12% of the bond to the free atom (0.41 eV in 14 cases, against a mark of 8%), and by 28% in the four with a halogen. On those 14, rev-vdW-DF2 erred by 12% and RPBE by 5%. They take the lowest calculated coverage, which can be below the measured one. In r²SCAN+rVV10, eight changes of a work function, ionisation energy or electron affinity were off by a mean 38% (0.51 eV, against a mark of 25%), and 11 of 12 measured signs were right. The largest error was 87% (2.6 eV), for O on diamond, where the search found a rebuilt layer that the real surface needn't have. Against nine measured enthalpies of reactions among main-group gases, the bare electronic energies were off by a mean 2% (0.16 eV) in r²SCAN+rVV10, 8% in RPBE, 5% in rev-vdW-DF2 and 2% in HSE06. Against four of tungsten's fluorides, which also lack spin–orbit coupling, r²SCAN+rVV10 overbound by a mean 7% (0.9 eV). Removal energies haven't been checked against measurements, and aren't etch rates. They can jump by several eV between coverages, with how well the hole heals. Of about 1,600 whose remaining atoms another calculation also reached, a fifth were over 10% lower with the rest in its lowest known form. RPBE's removal energies can be far below the others'. In one test each on Si, TiN and HfO₂, relaxing the slabs in RPBE at its own volume raised them by 1, 5 and 19% (up to 0.65 eV), which closed under a fifth of that difference. A second search, twice as hard and from another seed, ended over 0.05 eV a cell above or below the first in 3 of 78 plain overlayers, and in 33 of 76 rebuilt layers. Those 33 differed by a median 3% of the mean reaction energy (0.04 eV), and four by over 10%. On the same structures and one k-point, VASP differed from our DFT code by a mean 0.7% in both 173 reaction energies (0.01 eV) and 100 removal energies (0.03 eV).", "lowest_structure_in_r²SCAN+rVV10": "The added atoms lie on the surface, and break none of its back bonds.", "reaction_energies_eV (negative is downhill)": [{"reaction": "1/2 S₂(g) → S(surface)", "mean_from_the_starting_surface": {"r²SCAN+rVV10": -2.68, "RPBE": -1.92, "rev-vdW-DF2": -2.39}, "methods_on_its_sign": "they agree", "mean_from_2_to_4_in_the_cell": {"r²SCAN+rVV10": -2.57, "RPBE": -1.87, "rev-vdW-DF2": -2.34}}, {"reaction": "S(g) → S(surface)", "mean_from_the_starting_surface": {"r²SCAN+rVV10": -5.11, "RPBE": -4.26, "rev-vdW-DF2": -4.86}, "methods_on_its_sign": "they agree"}, {"reaction": "H₂S(g) → S(surface) + H₂(g)", "mean_from_the_starting_surface": {"r²SCAN+rVV10": -1.86, "RPBE": -1.15, "rev-vdW-DF2": -1.63}, "methods_on_its_sign": "they agree"}], "taking_off_an_atom": {"about": "The energy to take one atom of the surface into the gas, alone or with ligands from within 5 Å. PET-MAD-S ranked up to 12 unlike atoms that have enough within that reach, mostly with only their own and the nearest others, and DFT relaxed what the easiest of those left behind. That had no further search, so each value is an upper bound on its reaction's energy in this cell. A lone atom was taken from a modified site. Bonds and moves are net changes, since a like atom can drop into the hole. Only these products were tried.", "from_this_surface": [{"leaves_as": "Cu(g)", "its_unpaired_electrons_in_r²SCAN+rVV10": 1, "energy_eV": {"r²SCAN+rVV10": 4.33, "RPBE": 3.02, "rev-vdW-DF2": 3.72}, "methods_on_the_sign": "they agree", "bonds_cut": {"Cu–Cu": 7, "Cu–S": 2}, "atoms_tried": 2, "largest_move_of_the_rest_Å": 0.26}], "from_the_starting_surface": [{"leaves_as": "Cu(g)", "its_unpaired_electrons_in_r²SCAN+rVV10": 1, "energy_eV": {"r²SCAN+rVV10": 4.51, "RPBE": 3.31, "rev-vdW-DF2": 3.91}, "methods_on_the_sign": "they agree", "bonds_cut": {"Cu–Cu": 7}, "atoms_tried": 3, "largest_move_of_the_rest_Å": 0.06}]}, "the_modified_layer": {"about": "All in r²SCAN+rVV10, as means over each group. For the surface's own atoms, two numbers are the values before and after the modification. Bonds are judged by distance. A back bond joins two of the starting surface's atoms, other than H and terminal groups, and counts as broken once it's 25% longer or another atom has gone into it. ICOHP (more negative for a stronger covalent bond, and not a bond energy) and the bond order ICOBI come from our DFT code's own, still provisional projection, and compare only between bonds of the same elements. Bader's charges are left out where their basins are in doubt. Löwdin's depend on the projection, and show only trends.", "added_atoms": [{"atoms": "4 S, bonded to 5 Cu", "height_over_those_Å": 1.26, "Bader_charge_e": -0.72, "Löwdin_charge_e": -0.72, "S–Cu": {"length_Å": 2.381, "range_Å": [2.32, 2.4], "ICOHP_eV": -1.57, "ICOBI": 0.24}}], "lowest_and_highest_added_atom_over_the_starting_top_Å": [1.15, 1.15], "mean_distance_to_the_nearest_like_added_atom_Å": {"S": 4.36}, "the_surface's_atoms": [{"atoms": "4 Cu, bonded to 1 S of the added atoms", "rise_Å": -0.03, "Bader_charge_e": [-0.01, 0.11], "change_of_Löwdin_charge_e": 0.16, "back_bonds_an_atom": {"before": 11.0, "kept": 11.0}, "kept_back_bonds": {"to": "Cu", "length_Å": [2.509, 2.529], "ICOHP_eV": [-0.84, -0.79], "ICOBI": [0.113, 0.105]}}, {"atoms": "8 Cu, bonded to 2 S of the added atoms", "rise_Å": 0.15, "Bader_charge_e": [0.0, 0.3], "change_of_Löwdin_charge_e": 0.32, "back_bonds_an_atom": {"before": 7.0, "kept": 7.0}, "kept_back_bonds": {"to": "Cu", "length_Å": [2.474, 2.55], "ICOHP_eV": [-0.93, -0.71], "ICOBI": [0.142, 0.102]}}], "broken_back_bonds_in_the_cell": 0}, "levels_eV": {"work_function_before_and_after": {"r²SCAN+rVV10": [4.54, 5.21], "RPBE": [4.3, 4.93], "rev-vdW-DF2": [4.73, 5.25]}, "its_change": {"r²SCAN+rVV10": 0.66, "RPBE": 0.63, "rev-vdW-DF2": 0.52}}, "other_structures": {"others_that_r²SCAN+rVV10_relaxed_to_within_0.01_to_0.2_eV_a_cell": 0, "some_with_other_sites_or_bonds (which needn't be the next lowest)": [{"r²SCAN+rVV10_energy_above_this_one_eV_a_cell": 0.45, "added_atoms": "3 S bonded to 5 Cu; 1 S bonded to 4 Cu. Broken bonds of the surface's own: 6. New ones: 4."}]}, "structure": {"about": "Relaxed in r²SCAN+rVV10, in Cartesian Å, and without its 32 deepest atoms.", "cell": [[10.07, 0.0, 0.0], [0.0, 7.121, 0.0], [0.0, 0.0, 28.0]], "added": ["S 1.25 5.34 11.87", "S 6.29 5.34 11.87", "S 3.77 1.78 11.87", "S 8.81 1.78 11.87"], "others": ["Cu 10.07 3.56 10.88", "Cu 10.07 0.00 10.88", "Cu 2.52 7.12 10.88", "Cu 7.55 7.12 10.88", "Cu 5.03 3.56 10.88", "Cu 5.03 0.00 10.88", "Cu 2.52 3.56 10.88", "Cu 7.55 3.56 10.88", "Cu 3.78 1.78 9.56", "Cu 1.26 5.34 9.56", "Cu 8.81 1.78 9.56", "Cu 6.29 5.34 9.56", "Cu 3.78 5.34 9.52", "Cu 8.81 5.34 9.52", "Cu 1.26 1.78 9.52", "Cu 6.29 1.78 9.52", "Cu 10.07 3.56 8.30", "Cu 7.55 7.12 8.30", "Cu 10.07 0.00 8.30", "Cu 2.52 7.12 8.30", "Cu 5.03 3.56 8.30", "Cu 2.52 3.56 8.30", "Cu 5.03 0.00 8.30", "Cu 7.55 3.56 8.30", "Cu 6.29 5.34 7.04", "Cu 8.81 1.78 7.04", "Cu 1.26 5.34 7.04", "Cu 3.78 1.78 7.04", "Cu 6.29 1.78 7.03", "Cu 1.26 1.78 7.03", "Cu 3.78 5.34 7.03", "Cu 8.81 5.34 7.03"]}, "run_times": ["r²SCAN+rVV10 relaxation of the starting surface in our DFT code, with other functionals' single points (64 atoms): 1,625 s on 16 vCPUs (AMD EPYC).", "r²SCAN+rVV10 relaxations of a gas in our DFT code, with other functionals' single points, 5 runs (1 to 3 atoms): 29 to 671 s each on 8 vCPUs (AMD EPYC).", "relaxations with the treatment undone, on the learned potential PET-MAD-S (1.6): 29 s on 32 vCPUs (Intel Xeon).", "r²SCAN+rVV10 relaxations of the surfaces that products leave behind, in our DFT code, with other functionals' single points, 2 runs (63 to 67 atoms): 877 to 2,227 s each on 32 vCPUs (AMD EPYC, Intel Xeon).", "basin hopping on the learned potentials PET-MAD-XS and PET-MAD-S (1.6), 2 runs (68 atoms): 613 to 643 s each on 16 vCPUs (AMD EPYC, Intel Xeon).", "r²SCAN+rVV10 relaxations of a coverage's candidates in our DFT code, with other functionals' single points, 2 runs (68 atoms): 1,608 to 2,069 s each on 32 vCPUs (AMD EPYC, Intel Xeon 6975P-C).", "relaxations with a learned potential, and not DFT (68 atoms): 2 s on one shared H100."]}